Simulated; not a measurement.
{"formula": "CaCu2In3", "space_group": "P6/mmm", "property": "relaxed structure and formation energy", "method": {"name": "r²SCAN", "program": "dft", "known_error": "On alloys and other crystals with few anions or none in our tests, it missed measured formation enthalpies by 0.05 eV per atom and volumes by 1.5% on average. Its competing phases and elements may have used any of our builds. Put on one zero, their energies agreed within 0.13 meV per atom in nine of ten, but about one magnetic run in fifty ended in another state."}, "notes": ["A learned potential took the relaxation's first steps, and DFT finished it. No distortion of lower symmetry was looked for, except any that an order of spins or orbitals brings, so the crystal may be unstable against one.", "The hull is built from a list of measured and predicted phases of these elements, in the same method. Most of those were relaxed by a learned potential and then loosely by DFT, which in a few left the potential's cell as it was.", "In our tests the cohesive energies of 22 transition metals missed by 0.4 eV per atom on average, and a compound carries its elements' errors in proportion.", "The states at the Fermi level are averaged over about 0.1 eV.", "The formation energy is relative to fcc Ca, fcc Cu and tetragonal In.", "Our list of phases has no other structure of this formula, so none was compared."], "values": {"formation_energy_eV_per_atom": -0.2, "energy_above_hull_meV_per_atom": 117, "cohesive_energy_eV_per_atom": 3.05, "band_gap_eV": 0.0, "states_at_fermi_level_per_eV_per_atom": 0.27, "unenhanced_sommerfeld_coefficient_mJ_per_K2_per_mol_of_atoms": 0.64, "density_g_per_cm3": 6.7, "volume_Å3_per_atom": 21.15, "magnetic_order": "none", "dimensions_of_bonding": 3, "is_polar": false, "nearest_neighbours_Å": {"Cu–In": 2.72, "Ca–Cu": 3.39}, "neighbours": {"Ca": "6 Cu at 3.39 Å, 12 In at 3.62 Å and 2 Ca at 4.24 Å", "Cu": "6 In at 2.72 Å, 3 Ca at 3.39 Å and 3 Cu at 3.39 Å", "In": "4 Cu at 2.72 Å, 4 In at 2.94 Å and 4 Ca at 3.62 Å [distorted icosahedron]"}, "lowest_mixture_of_other_formulas": [{"formula": "CaIn2", "space_group": "P6_3/mmc", "share_of_atoms": 0.5, "formation_energy_eV_per_atom": -0.594, "structure_is_from": "the Materials Project"}, {"formula": "Cu7In3", "space_group": "P-1", "share_of_atoms": 0.351, "formation_energy_eV_per_atom": -0.038, "structure_is_from": "the Materials Project"}, {"formula": "Cu10In7", "space_group": "C2/m", "share_of_atoms": 0.149, "formation_energy_eV_per_atom": -0.051, "structure_is_from": "the Materials Project"}], "energy_above_that_mixture_meV_per_atom": 117}, "structure": {"cell": {"a": 5.875, "c": 4.244}, "sites": [["Ca", "1a", 0, 0, 0], ["Cu", "2c", "1/3", "2/3", 0], ["In", "3g", 0.5, 0, 0.5]], "relaxed_in": "r²SCAN", "before_relaxation": {"source": "a calculated one from the Alexandria database", "space_group": "P6/mmm", "cell": {"a": 5.921, "c": 4.329}, "sites": [["Ca", "1a", 0, 0, 0], ["Cu", "2c", "1/3", "2/3", 0], ["In", "3g", 0.5, 0, 0.5]]}}, "notes_on_the_results": {"notes": ["No lower state came from starting with parallel spins."]}, "run_times": {"relaxation_and_ground_state": ["The learned potential PET-MAD, first guess at the structure, which DFT may not use (6 atoms): 11 s on 4 vCPUs (AMD EPYC).", "r²SCAN single point, 5 runs (6 atoms): from 5 s (96 k-points, spin-polarised) to 9 s (324 k-points, light settings) on 4 vCPUs, summing to 33 s.", "r²SCAN relaxation (6 atoms, 441 k-points, 5 steps): 19 s on 4 vCPUs (Intel Xeon).", "r²SCAN relaxation (6 atoms, 972 k-points, 4 steps): 8 s on 16 vCPUs (Intel Xeon).", "r²SCAN single point with band energies (6 atoms, 441 k-points, bands at 164 k-points): 14 s on 4 vCPUs (Intel Xeon).", "Together these used 7.3 vCPU-minutes."]}}